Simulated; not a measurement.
{"material": "an amorphous solid of 57.5% CaO, 27.7% Al₂O₃, 7.9% SiO₂, 6.9% MgO by moles", "nominal_atomic_percent": {"Al": 19.03, "Ca": 19.76, "Mg": 2.38, "O": 56.12, "Si": 2.72}, "how_its_cells_were_made": "The learned potential PET-MAD-S 1.6 cooled 6 melts of about 98 atoms (starting temperature 3200 to 3700 K) at 70 to 81 K/ps, with its pressure corrected to DFT's, to 45% of their starting temperature, and then to 300 K in a few ps. VASP, in r²SCAN+rVV10 without spin, then relaxed each glass's atoms and volume at 0 K. Springs kept the hot anions from pairing. So fast a quench leaves more disorder than a real glass has, and the composition may really crystallise or unmix.", "cells": 6, "density": {"method": "The volume that VASP's r²SCAN+rVV10 gave after the learned potential's quench.", "known_error": "It was 4% from the measured density (root mean square) in 45 oxide glasses and dense films.", "g_per_cm3": 2.92}, "thermal_conductivity": {"method": "Calculated by the harmonic theory of Allen and Feldman, in r²SCAN+rVV10 without spin, by our plane-wave PAW DFT code. That relaxed each cell's atoms again at its volume, to 0.003 eV/Å, and found its force constants by perturbation theory, at 500 eV and Γ. They were interpolated to 4×4×4 wavevectors, with the long-ranged forces of the Born charges. A mode's diffusivity sums its couplings to the others by the heat flux, and we gave that sum's delta function a Gaussian's standard deviation of 1.2 to 1.3 meV, which is four spacings of the lower half of the modes. The modes have Bose–Einstein statistics, and the structure is frozen at every temperature. Anharmonicity, the long free paths of sound waves, any electrons' heat and a film's interfaces are left out.", "known_error": "It usually reads low, and it failed its check on films. For about 55 bulk oxide glasses at room temperature, it gave a median 0.8 of the measured value, and 0.65 to 1.1 for eight in ten. About a quarter of those were measured as diffusivities, which we multiplied by our own heat capacities. For 19 oxide and nitride films the median was 0.8 too, but that range was 0.5 to 1.6, and it predicted the changes between one laboratory's films no better than assuming none. In–Zn and In–Ga–Zn oxides read 0.45 to 0.75, and no oxide of Hf or Zr could be checked. Other temperatures are nearly unchecked, and the cold values can be much lower still, as Si₃N₄'s was at 100 K.", "numerical_tests": "In tests on three to fourteen oxide cells each, other k-points, a higher cutoff or HSE06 moved the value at 300 K by under 2%. Twice the atoms moved Al₂O₃'s by 2%, and SiO₂'s by −1 ± 8%. VASP's force constants, with our own sum, agreed within 3% in two cells.", "at_300_k_w_per_m_k": 1.03, "its_standard_error_over_the_cells": 0.02, "by_cell_at_300_k_w_per_m_k": {"1": 1.0, "2": 0.987, "3": 1.02, "4": 1.09, "5": 1.04, "6": 1.06}, "thermal_diffusivity_at_300_k_mm2_per_s": 0.466, "by_temperature_w_per_m_k": {"100 K": 0.52, "150 K": 0.733, "200 K": 0.874, "250 K": 0.968, "300 K": 1.03, "400 K": 1.11, "500 K": 1.16, "600 K": 1.19}}, "minimum_thermal_conductivity": {"method": "Cahill and Pohl's formula, for comparison, with the speeds of sound from Voigt's averages of VASP's r²SCAN+rVV10 elastic constants. For those a learned potential proposed how the ions follow a strain.", "known_error": "For about 75 oxides and nitrides, the value at 300 K was a median 1.0 times the measured one, and 0.7 to 1.6 for eight in ten. Such cells' Young's moduli average about a fifth under the measured ones, so the speeds are probably a tenth low.", "longitudinal_and_transverse_speeds_km_per_s": [6.44, 3.46], "at_300_k_w_per_m_k": 1.1, "at_high_temperature_w_per_m_k": 1.3}, "thermodynamics": {"method": "Our harmonic sums over the same r²SCAN+rVV10 modes of our DFT code, at constant volume.", "known_error": "They weren't checked against measurements. They leave out anharmonicity, expansion, the glass transition and the configurational entropy.", "heat_capacity_j_per_g_k": {"100 K": 0.286, "150 K": 0.452, "200 K": 0.583, "250 K": 0.683, "300 K": 0.759, "400 K": 0.862, "500 K": 0.924, "600 K": 0.962}, "vibrational_entropy_at_300_k_j_per_k_and_mole_of_atoms": 17.3, "zero_point_energy_mev_per_atom": 77.6}, "vibrations": {"method": "Our sums over the same harmonic r²SCAN+rVV10 modes and Allen–Feldman diffusivities of our DFT code, with the cells pooled. A participation ratio is 1 where all atoms share a mode's energy equally.", "known_error": "They weren't checked against measurements. In four cells of various glasses, VASP's wavenumbers agreed within about 5 cm⁻¹ (root mean square). So small a cell describes the lowest band poorly, and overstates a localised mode's participation ratio.", "columns": ["per cent of the modes", "their mean diffusivity in mm²/s", "per cent of the conductivity at 300 K", "their mean participation ratio at Γ", "per cent of the infrared intensity at Γ, by the Born charges of every cell"], "by_wavenumber_per_cm": {"0 to 100": [5.5, 0.901, 14.8, 0.32, 1.1], "100 to 200": [16.5, 0.633, 30.3, 0.39, 4.7], "200 to 300": [17.7, 0.512, 24.4, 0.45, 10.3], "300 to 400": [15.8, 0.393, 14.9, 0.46, 13.5], "400 to 500": [12.2, 0.323, 8.2, 0.39, 13.3], "500 to 600": [8.0, 0.229, 3.2, 0.29, 8.0], "600 to 700": [6.2, 0.165, 1.5, 0.21, 8.9], "700 to 800": [7.5, 0.155, 1.3, 0.16, 19.3], "800 to 900": [6.6, 0.174, 1.0, 0.14, 12.6], "900 to 1000": [3.4, 0.133, 0.3, 0.07, 6.8], "1000 to 1100": [0.5, 0.088, 0.0, 0.04, 1.4], "1100 to 1200": [0.1, 0.023, 0.0, 0.03, 0.2]}}, "dielectric_response": {"method": "Perturbation theory in r²SCAN+rVV10 by our DFT code, on a shifted 2×2×2 mesh, with the ions' part from the harmonic modes at Γ. One soft mode can dominate that part in a cell, so these are medians over every cell.", "known_error": "These weren't themselves checked against measurements. In 356 oxide cells both constants were a median 2% above those of a method in VASP, whose static constant erred by about 25% against measured oxides. That one was 1.6 to 1.8 times too high for five of nine films with much La or Zr, and only 0.4 to 0.6 of the four highest measured constants, those of Nb₂O₅, SrTa₂O₆, LaLuO₃ and a bismuth borate.", "electronic_dielectric_constant": 2.86, "static_dielectric_constant": 9.87, "mean_born_charges_e": {"Al": 2.5, "Ca": 2.32, "Mg": 1.98, "O": -1.89, "Si": 2.88}}, "run_times": ["r²SCAN+rVV10 relaxation, perturbation theory with a field and Allen–Feldman sums in our DFT code, 6 runs (96 to 102 atoms): 387 to 474 s each on 16 vCPUs (AMD EPYC)."]}